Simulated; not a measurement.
{"material": "amorphous TiO₂", "defect": "W in place of Ti", "method": "These results are calculated by density functional theory, in the hybrid HSE06 unless a key names another functional. The film is modelled by 6 periodic cells, with no surface, which were chosen from 8 for a low energy and a wide gap. First the learned potential PET-MAD-S 1.6 quenched them from the melt at about 50 K/ps, with springs to keep hot anions from pairing. r²SCAN then aged each by keeping whichever of over 100 local disturbances lowered it, and r²SCAN+rVV10 relaxed it to zero stress. Plain r²SCAN then relaxed its atoms once more. Each site is a random Ti atom of a cell. The film only relaxes about the defect, and isn't melted or annealed with it, so an impurity that was there during growth may be bonded otherwise. Our plane-wave PAW DFT code relaxed each charge at fixed volume and spin, first in r²SCAN (500 eV) from distorted starts and from the neighbouring charges' structures, and then in HSE06 (450 eV) from the best of those, at Γ. Spin–orbit coupling and zero-point motion are left out. Charged cells have Kumagai and Oba's correction, and vertical levels that of Gake et al., both in our own code, with the film's dielectric constants from perturbation theory in r²SCAN, at Γ in one to three of its cells.", "known_error": "In our tests, mostly on vacancies, H and main-group guests in oxides and nitrides, a site's thermodynamic level in HSE06 moved by 0.05 eV in VASP at the same structures (root mean square), by 0.2 in a cell four times as large, and by 0.2 with 60% more starts, which moved a mean of six sites by 0.1. Most hardly moved, and a few by 1 eV or more. Those starts moved HSE06's vertical levels by 0.4 eV, and formation energies in both HSE06 and r²SCAN by 0.2, apart from two sites in Si₃N₄. Where we compared them, HSE06's gaps of such cells lay from about 1.5 eV under measured ones (SiO₂ and AlN) to about 1 over (Nb₂O₅), so whether a level near an edge is in a real film's gap isn't settled.", "check_against_measurements": "In HSE06, eleven vertical levels in amorphous oxides were 0.9 eV from measured absorption, photoemission and detrapping energies (root mean square), which misses our bar of 0.6, though an absorption also has the attraction that these leave out. The error in a change was 1.2 eV, against 2.1 for predicting none. HSE06's thermodynamic levels in two silicate glasses failed against redox potentials in melts: under 80% of pairs were in order, and changes were worse than predicting none. A melt compensates each charge and these cells don't, and the errors follow the defect's charge, by about 1 eV for each unit.", "definitions": "A level is the Fermi level at which two relaxed charges are equal in energy, whatever barrier lies between them. A vertical level keeps the atoms of its first charge, and has no attraction between electron and hole. Each method's edges are its own highest filled and lowest empty levels of the same cell with nothing added. They can be tail states, and they and the film's own traps can lie on the miscoordinated atoms that a fast quench leaves. U is the level at which a charge gains an electron less that at which it loses one. It is given only at sites where every carrier is on or beside the defect, and the spin on the W changes in both steps with no bond between anions made or broken, so its mean needn't be the difference of the mean levels. A carrier counts as spread if under about half of it lies in a sphere of 15 atoms' volume. So small a cell can't hold a shallow, hydrogen-like state. A state with no unpaired electron is spin-restricted. Each method has its own state of each charge, which is the lowest that it found, except that one with a spread carrier has to be 0.7 eV lower to count, and one with a carrier trapped elsewhere 0.5 eV. Charges that weren't tried can be lower, as the film itself can trap further carriers. A bond is any contact within 0.45 Å of the covalent radii's sum that no third atom bridges at over 80°. Formation energies have the Fermi level at the method's own valence edge, and exchange atoms with bcc W and ω-Ti. They leave out what the glass itself gained, where undoing the defect shows a gain. If the W held all the change, its formal valence would be the charge plus 4. An atom's spin or share is that in its Voronoi cell.", "charges_tried": ["+2", "+1", "0", "−1"], "site": "2 of 6", "place_angstrom": [4.94, 8.68, 2.54], "bonds_of_the_Ti_that_was_there_in_r2scan": "O at 1.76, O at 1.83, O at 1.94, O at 1.97, O at 2.01 Å", "the_host_cells_atoms_by_number_of_bonds_in_r2scan": {"O": {"2": 16, "3": 46, "4": 10}, "Ti": {"5": 8, "6": 26, "7": 2}}, "structure_before_relaxing_made_from_the_r2scan_host": {"lattice_angstrom": [[10.793, -0.065, -0.27], [-0.067, 10.968, -0.284], [-0.276, -0.288, 10.715]], "positions_angstrom": {"O1": [7.68, 6.9, 1.8], "O2": [7.91, 8.21, 5.47], "O3": [10.62, 1.47, -0.19], "O4": [2.48, 8.18, 9.56], "O5": [7.06, 0.1, 5.81], "O6": [9.34, 9.24, 10.44], "O7": [0.48, 2.34, 2.52], "O8": [8.64, 2.74, 4.87], "O9": [9.69, 10.28, 5.7], "O10": [10.11, 0.92, 4.14], "O11": [2.57, 9.88, 7.36], "O12": [8.84, 8.46, 7.78], "O13": [8.07, 4.98, 10.7], "O14": [4.33, 8.24, 6.93], "O15": [4.32, 9.82, 9.29], "O16": [4.97, 2.05, 4.67], "O17": [9.86, 8.01, 3.84], "O18": [8.25, 10.81, 8.24], "O19": [2.88, 0.3, 4.16], "O20": [3.62, 3.24, 7.32], "O21": [2.43, 6.11, 8.13], "O22": [8.29, 9.58, 2.93], "O23": [10.29, 6.23, 5.7], "O24": [3.7, 8.66, 4.06], "O25": [3.19, 6.56, 1.28], "O26": [7.42, 1.4, 3.32], "O27": [0.3, 3.58, 5.52], "O28": [8.16, 3.48, 1.76], "O29": [2.38, 2.29, 10.95], "O30": [8.43, 4.74, 6.47], "O31": [6.6, 2.62, 6.76], "O32": [1.12, 6.57, 0.01], "O33": [5.7, 4.17, 8.3], "O34": [7.05, 7.51, 9.61], "O35": [1.03, 5.68, 3.93], "O36": [1.36, 1.11, 6.26], "O37": [6.39, 9.19, 7.71], "O38": [5.96, 7.65, 3.84], "O39": [5.81, 10.2, 2.46], "O40": [5.01, 2.38, 9.98], "O41": [9.69, 2.17, 7.36], "O42": [9.18, 0.67, 1.75], "O43": [7.97, 2.4, 9.58], "O44": [7.0, 10.34, -0.1], "O45": [4.77, 6.48, 9.31], "O46": [5.75, 0.61, 8.55], "O47": [2.72, 3.16, 4.46], "O48": [0.59, 8.34, 7.14], "O49": [8.39, 5.83, 3.86], "O50": [1.73, 4.38, 1.92], "O51": [5.93, 4.85, 0.42], "O52": [4.22, 0.58, 0.74], "O53": [0.42, 10.17, 2.49], "O54": [2.4, 7.18, 5.72], "O55": [1.58, -0.3, 0.36], "O56": [0.13, 0.1, 8.54], "O57": [4.55, 3.57, 2.22], "O58": [5.46, 7.79, 1.02], "O59": [10.3, 5.99, 1.4], "O60": [1.02, 9.45, 4.84], "O61": [9.71, 6.04, 8.53], "O62": [3.93, 5.65, 4.1], "O63": [3.25, 9.34, 1.69], "O64": [4.84, 5.87, 6.65], "O65": [3.21, 4.57, 9.9], "O66": [4.19, 0.79, 6.79], "O67": [9.92, 4.03, 3.16], "O68": [1.45, 7.81, 3.03], "O69": [10.62, 3.69, 10.07], "O70": [6.11, 4.32, 4.86], "O71": [7.11, 6.44, 7.26], "O72": [6.73, 1.64, 0.95], "Ti73": [6.8, 1.71, 5.08], "Ti74": [9.37, 1.26, 8.88], "Ti75": [3.12, 1.49, 5.43], "Ti76": [2.88, 6.72, -0.52], "Ti77": [1.0, 2.9, 0.78], "Ti78": [0.69, 7.38, 4.84], "Ti79": [9.46, 4.66, 4.98], "Ti80": [4.55, 10.14, 7.52], "Ti81": [5.34, 11.38, 10.14], "Ti82": [0.75, 10.3, 6.89], "Ti83": [3.88, 4.9, 8.06], "Ti84": [4.17, 7.09, 5.09], "Ti85": [10.0, 9.93, 3.7], "Ti86": [7.85, 7.73, 3.62], "Ti87": [5.73, 7.37, 8.01], "Ti88": [4.15, 3.65, 0.41], "Ti89": [9.19, 2.19, 3.0], "Ti90": [4.51, 3.84, 3.96], "Ti91": [1.5, 6.31, 1.97], "Ti92": [8.02, 9.75, 6.44], "Ti93": [6.54, 4.63, 6.6], "Ti94": [3.15, 10.07, -0.01], "Ti95": [9.02, 6.75, 7.08], "Ti96": [10.62, 10.78, 0.53], "Ti97": [1.13, 3.84, 3.64], "Ti98": [7.22, 3.37, 0.14], "Ti99": [9.9, 5.3, 10.18], "Ti100": [7.38, 0.04, 2.01], "Ti101": [5.18, 2.3, 7.91], "Ti102": [2.29, 7.95, 7.55], "Ti103": [6.54, 6.63, 0.21], "Ti104": [10.45, 1.89, 5.76], "Ti105": [2.18, 9.62, 3.31], "Ti106": [7.88, 9.18, 9.34], "Ti107": [8.73, 5.3, 2.02], "W108": [4.94, 8.68, 2.54]}}, "gap_in_hse06_ev": 4.27, "gap_in_r2scan_ev": 3.01, "levels": [{"charges": "+2/+1", "above_valence_edge_in_hse06_ev": 3.41, "below_conduction_edge_in_hse06_ev": 0.86, "above_valence_edge_in_r2scan_ev": 2.7, "notes_on_hse06": ["Here a carrier lies mainly on the film's atoms beyond the defect's first neighbours at charge +1, in a trap that the film has anyway or that the defect made."]}, {"charges": "+1/0", "above_valence_edge_in_hse06_ev": 4.0, "below_conduction_edge_in_hse06_ev": 0.27, "above_valence_edge_in_r2scan_ev": 3.02, "notes_on_hse06": ["Here a carrier lies mainly on the film's atoms beyond the defect's first neighbours at charge +1, in a trap that the film has anyway or that the defect made."]}, {"charges": "0/−1", "above_valence_edge_in_hse06_ev": 3.4, "below_conduction_edge_in_hse06_ev": 0.87, "above_valence_edge_in_r2scan_ev": 2.83, "notes_on_hse06": ["Here a carrier lies mainly on the film's atoms beyond the defect's first neighbours at charge −1, in a trap that the film has anyway or that the defect made."]}, {"charges": "+1/−1", "above_valence_edge_in_hse06_ev": 3.7, "below_conduction_edge_in_hse06_ev": 0.57, "above_valence_edge_in_r2scan_ev": 2.93, "notes_on_hse06": ["Here a carrier lies mainly on the film's atoms beyond the defect's first neighbours at charge +1 and −1, in a trap that the film has anyway or that the defect made."]}], "vertical_levels": [{"from_charge": "0", "to_charge": "+1", "above_valence_edge_in_hse06_ev": 2.75, "below_conduction_edge_in_hse06_ev": 1.52}], "states_in_hse06": [{"charge": "+2", "unpaired_electrons": 0, "lowest_of_the_charges_tried_at_fermi_levels": "below 3.41 eV", "formation_energy_in_r2scan_ev": -1.59, "correction_included_in_hse06_ev": 0.38, "bonds_of_the_added_W": "O at 1.74, O at 1.78, O at 1.83, O at 1.96, O at 1.97 Å", "unpaired_electrons_tried_in_either_method": [0], "starts": {"HSE06": 1, "r²SCAN": 6}, "largest_force_ev_per_angstrom": 0.046, "relaxed_positions_of_atoms_that_moved_over_0.15_angstrom": {"O2": [7.75, 8.32, 5.34], "O38": [5.94, 7.63, 3.68], "O48": [0.6, 8.4, 7.34], "Ti84": [4.0, 7.02, 5.22], "Ti103": [6.66, 6.54, 0.15]}}, {"charge": "+1", "unpaired_electrons": 1, "carriers": "some trapped elsewhere in the film", "lowest_of_the_charges_tried_at_fermi_levels": "above 3.41 eV and below 3.70 eV", "formation_energy_in_r2scan_ev": 1.11, "correction_included_in_hse06_ev": 0.18, "bonds_of_the_added_W": "O at 1.74, O at 1.78, O at 1.85, O at 1.97, O at 1.97 Å", "atoms_with_most_spin": [{"atom": "Ti86", "spin": 0.77, "from_the_added_atom_angstrom": 3.2, "bonds": "O at 1.92, O at 2.02, O at 2.04, O at 2.05, O at 2.11, O at 2.12 Å"}], "unpaired_electrons_tried_in_either_method": [1], "starts": {"HSE06": 1, "r²SCAN": 8}, "largest_force_ev_per_angstrom": 0.041, "relaxed_positions_of_atoms_that_moved_over_0.15_angstrom": {"O2": [7.73, 8.39, 5.38], "O38": [5.78, 7.55, 3.83], "O48": [0.6, 8.4, 7.32], "O62": [3.81, 5.6, 4.19], "Ti84": [4.05, 7.02, 5.17], "Ti103": [6.66, 6.52, 0.14]}}, {"charge": "0", "unpaired_electrons": 0, "carriers": "on or beside the defect", "formation_energy_in_r2scan_ev": 4.13, "bonds_of_the_added_W": "O at 1.73, O at 1.91, O at 1.94, O at 1.96, O at 2.00 Å", "other_minima": [{"uncorrected_energy_over_this_in_hse06_ev": -0.46, "unpaired_electrons": 2, "carriers": "some trapped elsewhere in the film"}], "unpaired_electrons_tried_in_either_method": [0, 2], "starts": {"HSE06": 2, "r²SCAN": 10}, "largest_force_ev_per_angstrom": 0.021, "relaxed_positions_of_atoms_that_moved_over_0.15_angstrom": {"O24": [3.79, 8.56, 4.22], "O38": [6.06, 7.73, 3.72], "O39": [5.72, 10.31, 2.58], "O48": [0.57, 8.41, 7.34], "O54": [2.26, 7.13, 5.82], "O63": [3.22, 9.25, 1.55], "Ti84": [3.96, 6.96, 5.29], "Ti105": [2.33, 9.54, 3.28], "W108": [4.85, 8.82, 2.62]}}, {"charge": "−1", "unpaired_electrons": 1, "carriers": "some trapped elsewhere in the film", "lowest_of_the_charges_tried_at_fermi_levels": "above 3.70 eV", "formation_energy_in_r2scan_ev": 6.96, "correction_included_in_hse06_ev": -0.08, "bonds_of_the_added_W": "O at 1.73, O at 1.87, O at 1.94, O at 1.94, O at 2.00 Å", "atoms_with_most_spin": [{"atom": "Ti86", "spin": 0.77, "from_the_added_atom_angstrom": 3.2, "bonds": "O at 1.94, O at 2.03, O at 2.04, O at 2.07, O at 2.08, O at 2.13 Å"}, {"atom": "Ti89", "spin": 0.73, "from_the_added_atom_angstrom": 6.2, "bonds": "O at 2.01, O at 2.01, O at 2.05, O at 2.05, O at 2.08, O at 2.09, O at 2.19 Å"}, {"atom": "W108", "spin": -0.52}, {"atom": "Ti103", "spin": -0.14, "from_the_added_atom_angstrom": 3.6, "bonds": "O at 1.81, O at 1.89, O at 1.92, O at 1.93, O at 2.22, O at 2.26 Å"}], "other_minima": [{"uncorrected_energy_over_this_in_hse06_ev": 0.08, "unpaired_electrons": 3}, {"uncorrected_energy_over_this_in_hse06_ev": 0.22, "unpaired_electrons": 1}], "unpaired_electrons_tried_in_either_method": [1, 3], "starts": {"HSE06": 4, "r²SCAN": 13}, "largest_force_ev_per_angstrom": 0.023, "relaxed_positions_of_atoms_that_moved_over_0.15_angstrom": {"O2": [7.78, 8.33, 5.44], "O38": [5.78, 7.54, 3.94], "Ti100": [7.53, 0.09, 2.0]}}]}